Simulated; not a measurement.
{"reaction": "[WOCl₂(OH)(H₂O)₂] + e⁻ ⇌ [WCl₂(OH)₃(H₂O)]⁻", "what": "Reduction of W(V) with 2 × chloride, at a net charge of 0, to W(IV), with no proton", "ligand": {"name": "chloride", "as_a_neutral_molecule": "HCl", "SMILES_without_its_movable_protons,_and_with_its_donors_numbered": "[Cl-:1]"}, "about": "An equilibrium in water at 25 °C and infinite dilution, of the sort that decides what wet etches, cleans and polishes dissolve and keep in solution. A complex here has one central atom, and is given in its lowest form found, with whatever number of bound waters that has. Ions and ligands are crossed to fill series, so many of these species would really precipitate, polymerise or react further, or form too slowly to be seen, and none of that is considered.", "series": ["Reduction of M(V) with 2 × chloride, at a net charge of 0, to M(IV), with no proton", "Reduction of W(V) with 2 × L, at a net charge of 0, to W(IV), with no proton", "Reduction of W(V) with n × chloride, at a net charge of 0, to W(IV), with no proton", "Reduction of W(V) with 2 × chloride, at a net charge of q, to W(IV), with no proton"], "method": {"solvent": "There are two models of the water, both inside a continuum. The fuller one gives each solute 12 explicit outer waters, beyond any that are bound to its centre. The other has no outer waters. The continuum has no hydrogen bonds, and hydrates small or highly charged ions too weakly, so without outer waters a reaction that neutralises charge is often too favourable by many powers of ten.", "structures": "The learned potential OrbMol-v2, with a cheap continuum and corrections from DFT, searched the number of bound waters, the donors, the protons' places, the shape and the conformation. The lowest forms were then relaxed in B3LYP-D4 by PySCF, in C-PCM water with SMD's radii, with def2-SVP on H to F, def2-TZVP on heavier atoms (less the main groups' f functions), and diffuse functions on N, chalcogens and halogens. They were ranked by their free energy in ωB97M-V, the main method, less 8 kJ/mol for each bound water, which is our estimate of its gain from outer waters. The lowest was given outer waters, as were any close second and any likely form with one or two more bound waters, which may last only among outer ones. The lowest of those was then taken, by that method and the potential's vibrations, or by DFT's own where those were in doubt. It's used in every method. The model with no outer waters uses the form from which that cluster was begun, which needn't be its own lowest. Except under its clusters, a species is described below as it is with no outer waters.", "outer_waters": "The learned potential searched about 250 arrangements of the outer waters on that form, and B3LYP-D4 relaxed the whole of the likeliest cluster in which the solute keeps its protons and ligands. Its vibrations are from one-sided differences of DFT's forces, less the potential's estimate of their anharmonic error. A solute X has the chemical potential of X(H₂O)₁₂, less that of (H₂O)₁₂ at a twelfth of the liquid's concentration. One minimum so stands for the liquid's many arrangements. Bound waters may come off as it relaxes, which leaves more than 12 outer ones, and those further ones are subtracted at water's own chemical potential. The solute's conformation isn't searched again among the waters, so it may keep an inner hydrogen bond that they would really open. A free ligand, or an ion with only water's ligands, usually has the mean of two or three independent searches. Any CCSD(T) value with outer waters is ωB97M-V's, plus what CCSD(T) changes in the reaction without them, in which each proton is for this counted as H₃O⁺ less H₂O. There is none if a species has another form among the waters.", "free_energies": "All methods share the terms for nuclear motion: a rigid rotor with B3LYP-D4's unscaled harmonic vibrations, from differences of its forces, with Grimme's free-rotor entropy for modes under about 100 cm⁻¹. Small imaginary wavenumbers, which waters' nearly free turns often give, count as real. The terms include the spin's multiplicity and the symmetry number, which for a complex and its clusters is that of its donors on the nearest ideal polyhedron, halved if it's chiral and its ligand isn't. A linear complex has the whole molecule's, if that is larger. Other forms, conformers and orbital degeneracy aren't counted. Solutes are at 1 mol/L, and water is the pure liquid.", "stand_ins": "So it searched again, with a closed-shell element standing in for the centre, for the outer waters of [WOCl₂(OH)(H₂O)₂], and for the forms and outer waters of [WCl₂(OH)₃(H₂O)]⁻. DFT relaxed both results with the real element, and the second was taken if it was clearly lower or a new form.", "energies": "Final energies are single points by PySCF, in the def2-TZVPD basis with density fitting, in SMD's continuum of water at 25 °C, with SMD18's radii for Br and I and at least 2 Å for each metal. Elements past Kr have def2's scalar-relativistic core potentials, and there is no other relativity, no spin–orbit coupling and no counterpoise correction. The second continuum is C-PCM, with 1.2 times the van der Waals radii (1.32 Å for H, and at least 2.4 Å for metals) and no surface tensions. The values in a vacuum are on the same structures. There most ions with two or more negative charges don't bind their last electrons, which only the basis holds in. Open shells are unrestricted. Several fillings of the centre's open shell were tried where its levels lie close.", "water": "With outer waters, a water molecule's chemical potential is the step from (H₂O)₁₂ to (H₂O)₁₃, by the means of about 16 searches of each. Without them, it's that of one molecule in the continuum, at 55.34 mol/L.", "protons": "With outer waters, the proton's chemical potential is calculated, as the step from (H₂O)₁₂ to H⁺(H₂O)₁₂. Without them it isn't calculated: its hydration free energy is −1112.5 kJ/mol, which Tissandier and colleagues derived from measurements (as given by Kelly, Cramer and Truhlar, J. Phys. Chem. B 111, 408).", "electrons": "The electron is at the standard hydrogen electrode, with H₂ gas at 1 bar calculated in the same method.", "properties": "Charges, spins and Wiberg's bond orders are of ωB97M-V's orbitals in SMD, in intrinsic atomic orbitals that are built on the free atoms' Hartree–Fock orbitals. The frontier levels are that calculation's too, where the lowest empty one is often a diffuse state, and the dipole is about the centre of mass.", "tests": "Of 464 species that were searched again with twice the starts, 13 came out over 14 kJ/mol lower with outer waters, which is 2.5 powers of ten in a constant, and 13 as much higher. The largest fall was 25 kJ/mol. Of 925 searches of outer waters on ions that had several, 1 ended over 25 kJ/mol above their middle one, or the lower of two. Such a stray is left out, but wouldn't be noticed in a complex with a ligand, which nearly always has only one. In 189 reactions with no outer waters, ωB97M-V/def2-QZVPPD was 2.9 kJ/mol from the main method on average (4.2% of their free energies' mean size). In 189 reactions with no outer waters, ωB97M-V by Psi4 was 0.9 kJ/mol from the main method on average (1.3% of their free energies' mean size).", "runs": "The runs below include those on rival forms, whose warnings needn't apply to the forms that are used."}, "results": [{"model": "with 12 outer waters", "equation": "[WOCl₂(OH)(H₂O)₂] + e⁻ ⇌ [WCl₂(OH)₃(H₂O)]⁻", "known_error": "Against 76 potentials that were measured, or follow from measured constants, ωB97M-V's values with 12 outer waters were 0.20 V off on average (34% of their mean size), with a mean error of +0.12. The other methods' average misses were: PBE0-D3(BJ) 0.19, r²SCAN-D4 0.31, CCSD(T) 0.08 (on 12). Between like-charged cases that differ only in the ion or the ligand, the 104 changes were off by 35% of their measured mean size, and 96% of the 83 of 0.2 V or more had the right sign. Within one oxidation state, the 46 changes were off by 14% of their measured mean size, and 100% of the 35 of 0.2 V or more had the right sign. The check of ωB97M-V, whose marks were 0.3 V, 50% and 85%, was passed. For the 5 with this case's charges, the mean error was +0.05, with a standard deviation of 0.33. For the 6 with this ligand, the mean error was +0.02, with a standard deviation of 0.19. Too few have this ion to give an error for those.", "scatter": "Independent searches of one solute's outer waters scatter by about 6 kJ/mol, which here is a standard deviation of about 0.08 in the value.", "standard potential against the hydrogen electrode, in V": {"ωB97M-V": -0.72, "PBE0-D3(BJ)": -0.8, "r²SCAN-D4": -0.96}, "agreement": "The 3 methods agree in sign, and span 0.24, or 33% of ωB97M-V's value. They share the structures and the model of the water, whose errors aren't in that spread."}, {"model": "with no outer waters", "equation": "[WOCl₂(OH)(H₂O)₂] + e⁻ ⇌ [WCl₂(OH)₃(H₂O)]⁻", "known_error": "Against 76 potentials that were measured, or follow from measured constants, ωB97M-V's values with no outer waters were 0.47 V off on average (83% of their mean size), with a mean error of +0.43. The other methods' average misses were: PBE0-D3(BJ) 0.36, r²SCAN-D4 0.27, LC-ωPBE-D3(BJ) 0.44, CCSD(T) 0.29 (on 12). Between like-charged cases that differ only in the ion or the ligand, the 104 changes were off by 29% of their measured mean size, and 99% of the 83 of 0.2 V or more had the right sign. Within one oxidation state, the 46 changes were off by 18% of their measured mean size, and 100% of the 35 of 0.2 V or more had the right sign. The check of ωB97M-V, whose marks were 0.3 V, 50% and 85%, was missed. For the 5 with this case's charges, the mean error was +0.32, with a standard deviation of 0.23. For the 6 with this ligand, the mean error was +0.51, with a standard deviation of 0.38. Too few have this ion to give an error for those.", "standard potential against the hydrogen electrode, in V": {"ωB97M-V": -0.49, "PBE0-D3(BJ)": -0.71, "r²SCAN-D4": -0.85, "LC-ωPBE-D3(BJ)": -0.6}, "agreement": "The 4 methods agree in sign, and span 0.36, or 73% of ωB97M-V's value. They share the structures and the model of the water, whose errors aren't in that spread.", "in_another_continuum": {"ωB97M-V in C-PCM": -0.38}}], "free_energy's_parts_kJ_per_mol, with H₂ as the reductant": {"ωB97M-V energy in a vacuum": 1323.7, "ωB97M-V SMD solvation": -148.5, "the protons' cited hydration": -1112.5, "B3LYP-D4 nuclear motion, with spin and symmetry": -15.6, "total with no outer waters": 47.1, "ωB97M-V change to the model with outer waters": 22.2, "total with 12 outer waters": 69.3}, "species": [{"species": "[WOCl₂(OH)(H₂O)₂]", "spin": "doublet", "spins_tried": ["doublet"], "ωB97M-V_⟨S²⟩": 0.756, "coordination_number": 6, "shape": "distorted octahedral", "opposite_each_other": ["Cl and H₂O", "Cl and OH", "H₂O and O"], "bonds_to_the_centre": [{"donor": "Cl", "B3LYP-D4_lengths_Å": [2.367, 2.426], "ωB97M-V_bond_orders": [0.72, 0.61]}, {"donor": "O", "B3LYP-D4_lengths_Å": [1.708], "ωB97M-V_bond_orders": [1.88]}, {"donor": "OH", "B3LYP-D4_lengths_Å": [1.948], "ωB97M-V_bond_orders": [0.76]}, {"donor": "H₂O", "B3LYP-D4_lengths_Å": [2.157, 2.351], "ωB97M-V_bond_orders": [0.35, 0.21]}], "ωB97M-V_charges_e": {"W": 1.7, "Cl, on average": -0.51, "O": -0.6, "OH": -0.45, "H₂O, on average": 0.18}, "ωB97M-V_spin_on_the_centre": 0.95, "most_positive_proton": {"on": "O", "ωB97M-V_charge_e": 0.453, "B3LYP-D4_bond_length_Å": 0.975}, "ωB97M-V_levels_eV": {"highest filled": -8.413, "lowest empty": -0.2}, "ωB97M-V_dipole_D": 13.52, "ωB97M-V_SMD_solvation_energy_kJ_per_mol": -140.2, "B3LYP-D4_zero_point_energy_kJ_per_mol": 177.5, "symmetry_number": 0.5, "searched": {"relaxations by the learned potential": 132, "constitutions ranked by DFT": 10, "forms that DFT began to relax": 7}, "other_forms": [{"form": "[WOCl₂(OH)(H₂O)]", "spin": "doublet", "shape": "square pyramidal", "donors": {"Cl": 2, "H₂O": 1, "OH": 1, "O": 1}, "free_energy_above_it_with_no_outer_waters_kJ_per_mol": {"ωB97M-V": 20.4, "PBE0-D3(BJ)": 13.3, "r²SCAN-D4": 18.2, "LC-ωPBE-D3(BJ)": 18.5}}], "B3LYP-D4_harmonic_wavenumbers_cm⁻¹": "99 121 125 156 158 173 178 179 199 232 247 258 284 296 322 337 360 434 573 594 690 742 977 1563 1585 3701 3740 3756 3774 3820", "B3LYP-D4_atoms_Å": "W 0.000 0.000 0.000; Cl 0.680 -2.158 -0.697; Cl 1.206 -0.141 2.101; O 1.133 0.938 -0.869; O -1.577 -0.089 -1.139; O -1.524 -1.126 1.391; O -1.039 1.691 0.844; H -1.006 1.862 1.802; H -1.957 1.843 0.553; H -1.433 -1.090 2.358; H -1.716 -0.882 -1.681; H -2.465 -0.980 1.195", "its_clusters_with_outer_waters": [{"hydrogen_bonds_given_to_the_outer_waters": 5, "hydrogen_bonds_taken_from_them": 2, "ωB97M-V_charge_on_them_e": 0.33, "B3LYP-D4_bonds_to_the_centre_Å": {"Cl": [2.404, 2.449], "O": [1.716], "OH": [1.951], "H₂O": [2.088, 2.307]}, "ωB97M-V_chemical_potential_less_that_with_no_outer_waters_kJ_per_mol": -21.9}], "the_first_cluster's_B3LYP-D4_atoms_Å": "W 0.000 0.000 0.000; Cl 1.623 -1.125 -1.369; Cl 1.732 0.996 1.416; O -0.225 1.378 -0.998; O -1.384 -1.233 -0.607; O 0.417 -1.740 1.457; O -1.377 0.500 1.487; H -1.090 0.831 2.396; H -2.205 -0.071 1.631; H 0.987 -1.605 2.261; H -1.156 -2.011 -1.179; H -0.396 -2.226 1.769; O -4.055 -0.864 -0.742; H -4.437 -1.652 -1.157; H -3.072 -0.998 -0.782; O -1.799 -3.065 2.187; H -1.844 -3.448 3.076; H -2.505 -2.370 2.149; O -5.010 0.251 3.772; H -5.208 -0.313 4.534; H -4.423 0.969 4.125; O 1.943 -1.683 3.671; H 2.413 -2.554 3.579; H 2.628 -0.998 3.690; O -0.891 -4.941 0.279; H -1.319 -4.324 0.912; H 0.068 -4.807 0.442; O -0.419 -1.200 4.974; H -1.063 -1.761 4.513; H 0.450 -1.438 4.570; O -0.842 1.239 3.933; H -0.661 0.364 4.378; H -0.042 1.774 4.055; O -3.480 -0.968 1.909; H -3.929 -0.957 1.030; H -4.088 -0.556 2.579; O 1.762 -4.074 0.728; H 1.371 -3.175 0.825; H 2.316 -4.033 -0.067; O 3.068 -4.085 3.155; H 2.643 -4.195 2.270; H 2.724 -4.812 3.696; O -3.324 2.244 4.576; H -2.404 1.924 4.412; H -3.356 2.448 5.523; O -0.956 -3.493 -2.047; H -0.041 -3.483 -2.368; H -0.940 -4.086 -1.252"}, {"species": "[WCl₂(OH)₃(H₂O)]⁻", "spin": "triplet", "spins_tried": ["triplet", "singlet"], "ωB97M-V_⟨S²⟩": 2.009, "coordination_number": 6, "shape": "octahedral", "opposite_each_other": ["Cl and Cl", "H₂O and OH", "OH and OH"], "bonds_to_the_centre": [{"donor": "Cl", "B3LYP-D4_lengths_Å": [2.459, 2.467], "ωB97M-V_bond_orders": [0.55, 0.52]}, {"donor": "OH", "B3LYP-D4_lengths_Å": [1.944, 1.986, 1.986], "ωB97M-V_bond_orders": [0.84, 0.72, 0.72]}, {"donor": "H₂O", "B3LYP-D4_lengths_Å": [2.311], "ωB97M-V_bond_orders": [0.25]}], "ωB97M-V_charges_e": {"W": 1.55, "Cl, on average": -0.61, "OH, on average": -0.49, "H₂O": 0.15}, "ωB97M-V_spin_on_the_centre": 1.86, "most_positive_proton": {"on": "O", "ωB97M-V_charge_e": 0.432, "B3LYP-D4_bond_length_Å": 0.972}, "ωB97M-V_levels_eV": {"highest filled": -7.249, "lowest empty": 0.642}, "ωB97M-V_dipole_D": 9.0, "ωB97M-V_SMD_solvation_energy_kJ_per_mol": -288.7, "B3LYP-D4_zero_point_energy_kJ_per_mol": 174.6, "symmetry_number": 2, "searched": {"relaxations by the learned potential": 528, "constitutions ranked by DFT": 31, "forms that DFT began to relax": 27}, "other_forms": [{"form": "[WCl₂(OH)₃]⁻", "spin": "triplet", "shape": "trigonal bipyramidal", "donors": {"Cl": 2, "OH": 3}, "free_energy_above_it_with_no_outer_waters_kJ_per_mol": {"ωB97M-V": 0.0, "PBE0-D3(BJ)": -7.5, "r²SCAN-D4": -2.5, "LC-ωPBE-D3(BJ)": -1.9}}, {"form": "[WOCl₂(OH)(H₂O)]⁻", "spin": "singlet", "shape": "trigonal bipyramidal", "donors": {"Cl": 2, "OH": 1, "O": 1, "H₂O": 1}, "free_energy_above_it_with_no_outer_waters_kJ_per_mol": {"ωB97M-V": 45.6, "PBE0-D3(BJ)": 52.2, "r²SCAN-D4": 66.6, "LC-ωPBE-D3(BJ)": 64.1}}], "B3LYP-D4_harmonic_wavenumbers_cm⁻¹": "104 110 122 128 168 171 180 184 221 236 260 268 287 386 421 448 475 519 564 624 627 758 772 799 1562 3733 3740 3752 3755 3819", "B3LYP-D4_atoms_Å": "W 0.000 0.000 0.000; Cl -1.187 1.979 0.850; Cl 1.195 -1.982 -0.854; O -1.705 -0.850 -0.387; O 2.002 1.054 0.475; O 0.357 -0.606 1.857; O 0.387 0.945 -1.704; H -1.633 -1.738 -0.775; H 0.891 0.423 -2.349; H 2.562 0.585 1.116; H 0.856 -1.437 1.920; H 2.560 1.219 -0.303", "its_clusters_with_outer_waters": [{"hydrogen_bonds_given_to_the_outer_waters": 5, "hydrogen_bonds_taken_from_them": 8, "ωB97M-V_charge_on_them_e": -0.19, "B3LYP-D4_bonds_to_the_centre_Å": {"Cl": [2.466, 2.486], "OH": [1.933, 2.001, 2.004], "H₂O": [2.24]}, "ωB97M-V_chemical_potential_less_that_with_no_outer_waters_kJ_per_mol": -6.8}], "the_first_cluster's_B3LYP-D4_atoms_Å": "W 0.000 0.000 0.000; Cl -0.551 2.325 0.607; Cl 0.512 -2.353 -0.615; O -1.803 -0.190 -0.672; O 2.119 0.188 0.702; O -0.270 -0.539 1.908; O 0.890 0.718 -1.646; H -2.110 -1.078 -0.987; H 1.391 0.077 -2.196; H 2.426 -0.068 1.609; H 0.077 -1.419 2.166; H 2.601 0.992 0.399; O -3.980 0.469 0.880; H -3.598 0.322 1.779; H -3.200 0.356 0.286; O 2.273 -1.292 -3.083; H 1.936 -1.910 -2.406; H 3.228 -1.247 -2.918; O -2.670 -0.185 3.211; H -2.432 0.453 3.920; H -1.816 -0.342 2.739; O 2.827 -0.671 3.170; H 2.200 -0.109 3.689; H 3.708 -0.525 3.545; O 0.745 0.898 3.991; H 1.123 1.723 3.605; H 0.321 0.438 3.219; O -1.650 1.589 5.154; H -0.737 1.374 4.836; H -1.693 1.230 6.053; O -5.119 -1.906 0.168; H -4.761 -1.036 0.491; H -5.215 -2.450 0.964; O 1.755 3.116 2.647; H 1.128 2.964 1.908; H 2.621 2.883 2.279; O 2.882 2.372 -0.762; H 2.155 1.904 -1.243; H 3.671 2.239 -1.308; O 1.251 -2.901 2.553; H 1.936 -2.238 2.790; H 1.333 -3.007 1.589; O -0.635 2.214 -3.340; H -0.024 2.844 -3.749; H -0.073 1.691 -2.715; O -2.960 -2.570 -1.402; H -3.752 -2.441 -0.822; H -2.448 -3.277 -0.981"}], "run_times": ["a search by a learned potential (OrbMol-v2, with a cheap continuum), with single points and forces by B3LYP-D4 in C-PCM water in PySCF, 3 runs (12 to 15 atoms): 207 to 253 s each on 8 vCPUs (AMD EPYC).", "relaxation of the likeliest forms by B3LYP-D4 in C-PCM water, in PySCF, 5 runs (12 to 15 atoms): 230 to 420 s each on 8 vCPUs (AMD EPYC, Intel Xeon).", "a search by a learned potential (OrbMol-v2, with a cheap continuum), with single points by B3LYP-D4 in C-PCM water in PySCF (3 atoms): 18 s on 8 vCPUs (AMD EPYC).", "relaxation of the likeliest forms by B3LYP-D4 in C-PCM water, in PySCF (3 atoms): 17 s on 4 vCPUs (AMD EPYC).", "vibrations by B3LYP-D4 in C-PCM water, in PySCF, 3 runs (2 to 9 atoms): 5 to 261 s each on 4 vCPUs (AMD EPYC).", "def2-TZVPD single points in PySCF, in four functionals in SMD water, and in ωB97M-V also in C-PCM and a vacuum, 14 runs (2 to 12 atoms): 5 to 475 s each on 4 vCPUs (AMD EPYC, Intel Xeon).", "vibrations by B3LYP-D4 in C-PCM water, in PySCF, 4 runs (9 to 12 atoms): 104 to 198 s each on 16 vCPUs (AMD EPYC, Intel Xeon).", "a search of outer waters by a learned potential (OrbMol-v2, with a cheap continuum), 2 runs (48 atoms): 546 to 860 s each on 32 vCPUs (Intel Xeon).", "relaxation with outer waters by B3LYP-D4 in C-PCM water, in PySCF, 4 runs (48 atoms): 947 to 1,494 s each on 16 vCPUs (AMD EPYC, Intel Xeon).", "a search of outer waters by a learned potential (OrbMol-v2, with a cheap continuum), with a closed-shell stand-in for the centre, 2 runs (48 atoms): 819 to 1,325 s each on 32 vCPUs (AMD EPYC, Intel Xeon).", "vibrations with outer waters by B3LYP-D4 in C-PCM water, in PySCF, 6 runs (48 atoms): 1,385 to 1,825 s each on 32 vCPUs (AMD EPYC, Intel Xeon).", "def2-TZVPD single points in PySCF, in three functionals in SMD water, 2 runs (48 atoms): 1,142 to 1,691 s each on 16 vCPUs (AMD EPYC).", "a search by a learned potential (OrbMol-v2, with a cheap continuum and a closed-shell stand-in for the centre), with single points and forces by B3LYP-D4 in C-PCM water in PySCF, 2 runs (12 atoms): 185 to 196 s each on 8 vCPUs (AMD EPYC, Intel Xeon).", "relaxation by B3LYP-D4 in C-PCM water, in PySCF (2 atoms): 17 s on 4 vCPUs (AMD EPYC)."]}